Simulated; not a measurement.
{"formula": "LiBa3Os2O9", "space_group": "P6_3/mmc", "property": "Bader charges", "method": {"name": "r²SCAN, with Bader's analysis of the density", "program": "our DFT code", "known_error": "In our tests on over 100 crystals, our DFT code's and VASP's mean charges of an element differed by 0.01 e in the median, and by about 0.3 e at most, in perchlorates, where our DFT code's match a calculation with all the electrons."}, "notes": ["A Bader charge is not an oxidation state: in a salt it's usually smaller, and in an alloy it also counts how the atoms share the space.", "Our own script averages the atoms' charges, and gives any maximum of the density on a bond between two like atoms of a non-metal or metalloid to those atoms.", "Electrons between the atoms, as in an electride, count as an atom's unless the density has a maximum there.", "The values leave out spin–orbit coupling.", "The remaining notes are on the crystal's structure and ground state.", "A real form can lie above another if it is made at high pressure or temperature. DFT can also misrank two forms, as r²SCAN puts rutile above anatase, and hcp Co above bcc.", "Without a U, r²SCAN can turn an insulating oxide or halide with moments into a metal.", "The magnetic orders were compared without spin–orbit coupling, which is strong on Os, and can change which is lowest.", "r²SCAN can give a metal moments that are too large, or that the real one lacks, and can choose the wrong order."], "caution": "The crystal's structure or ground state is in some doubt; see the notes after the results.", "structure": {"cell": {"a": 5.82, "c": 14.042}, "sites": [["Li", "2a", 0, 0, 0], ["Ba", "2b", 0, 0, 0.25], ["Ba", "4f", "1/3", "2/3", 0.0867], ["Os", "4f", "1/3", "2/3", 0.6604], ["O", "6h", 0.5075, 0.015, 0.25], ["O", "12k", 0.1768, 0.3536, 0.588]], "relaxed_in": "r²SCAN", "starting_structure": "a measured one from the Crystallography Open Database"}, "values": {"mean_charges_e": {"Li": 0.92, "Ba": 1.63, "Os": 2.27, "O": -1.15}, "mean_basin_volumes_Å3": {"Li": 3.2, "Ba": 22.0, "Os": 10.0, "O": 13.0}}, "ground_state": {"method": "r²SCAN", "program": "our DFT code", "energy_above_hull_meV_per_atom": 15, "magnetic_order": "ferromagnetic"}, "notes_on_the_results": {"notes": ["The remaining notes are on the crystal's structure and ground state.", "The crystal lies 15 meV per atom above another structure of this formula, one from Alexandria in space group P-3m1.", "The Os ions lie on a symmetry axis and, by a rough count from the net moment, may have their d level partly filled. Uniform strains that split it led to no clearly lower state, but no run started from a Jahn–Teller distortion that alternates from ion to ion. So r²SCAN could have missed a gap that needs such a distortion, or an order of the orbitals or charges.", "The ground state's Fermi level lies about 0.3 eV below a gap of about 0.5 eV, with 2 holes between them for every 30 atoms."]}, "run_times": {"this_property": ["Our DFT code, r²SCAN single point with Bader charges (30 atoms, 400 k-points, spin-polarised): 55 s on 16 vCPUs (AMD EPYC)."]}}